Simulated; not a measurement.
{"formula": "NbFe4Ir", "space_group": "F-43m", "property": "orbital make-up of the electronic states", "method": {"name": "r²SCAN, with Löwdin's projections of the states", "program": "our DFT code", "known_error": "In our tests on 61 crystals, our DFT code and VASP agreed within 0.05 eV on a centre and 1 point on a share nine times in ten, but another choice of orbitals often changes a share by 10 to 60% of itself, and typically moves a centre by 0.1 eV, or by 0.3 for an early metal's d and 0.7 for a metal's p."}, "notes": ["Our DFT code projects the states on free atoms' orbitals, made orthogonal by Löwdin's method, and our own script averages over energy, so counts and shares are approximate.", "A shell's centre is the mean energy of the middle 80% of its filled states, over all its element's atoms, and its marks are the means around their 10% and 90% points. Its count includes its share of the bonds, so a formally empty shell has one too.", "Energies are from the Fermi level, and states are counted down to −12 eV, or −17 for Nb 4d. A shell may have gaps between its marks, so its centre is a mean and needn't be a level. Weight in a distant band can pull a mark far out, and the centre too.", "Densities of states are of both spins, and are converged to about 5%, except beside narrow peaks and in dips. Those at the Fermi level are averaged over about 0.1 eV, so beside a steep edge they take in its tail.", "The rest of the states lies in shells that aren't named, such as most elements' outer s, or in no orbital, as between the atoms. Most metals' empty p shells aren't projected on, so their neighbours' counts and shares take in part of that weight.", "These states are calculated without spin–orbit coupling, which would split Ir 5d.", "The remaining notes are on the crystal's structure and ground state.", "r²SCAN puts the magnetic metals Cr, Fe and Co too low in energy beside many of their compounds, so one that has been made can seem unstable, most of all where that element is among its competing phases.", "r²SCAN can give a metal moments that are too large, or that the real one lacks, and can choose the wrong order."], "structure": {"cell": {"a": 6.784}, "sites": [["Nb", "4a", 0, 0, 0], ["Fe", "16e", 0.6248, 0.6248, 0.6248], ["Ir", "4c", 0.25, 0.25, 0.25]], "relaxed_in": "r²SCAN", "starting_structure": "a calculated one from the Alexandria database"}, "values": {"filled_shells": {"Nb 4d": {"electrons_per_atom": 4.3, "centre_eV": -2.82, "lower_mark_eV": -5.4, "upper_mark_eV": -0.6}, "Fe 3d": {"electrons_per_atom": 6.7, "centre_eV": -2.7, "lower_mark_eV": -4.8, "upper_mark_eV": -0.9}, "Ir 5d": {"electrons_per_atom": 8.0, "centre_eV": -3.12, "lower_mark_eV": -5.0, "upper_mark_eV": -1.0}}, "states_at_the_fermi_level_per_eV_per_atom": 0.98, "mean_states_per_eV_per_atom_in_ranges_from_the_fermi_level": {"−1.5 to 0 eV": 1.06, "−0.3 to 0 eV": 0.98, "0 to 0.3 eV": 0.85, "0 to 1.5 eV": 0.69}, "shares_at_the_fermi_level_percent": {"Fe 3d": 56, "Nb 4d": 20, "Ir 5d": 16, "the rest": 8}, "states_at_the_fermi_level_per_eV_per_atom_of_its_element": {"Nb 4d": 1.19, "Fe 3d": 0.82, "Ir 5d": 0.93}}, "ground_state": {"method": "r²SCAN", "program": "our DFT code", "energy_above_hull_meV_per_atom": 67, "magnetic_order": "ferrimagnetic"}, "notes_on_the_results": {"notes": ["Within 1.5 eV of the Fermi level the density of states, per eV and atom and averaged over about 0.1 eV, is highest (2.34) at −1.45 eV. It stays above half of that from −2.73 to −1.07 eV, which reaches beyond those 1.5 eV. Within 1.5 eV of the Fermi level it is lowest (0.50) at +0.75 eV."]}, "run_times": {"this_property": ["Our DFT code, r²SCAN single point with density of states (6 atoms, 9×9×9 k-mesh, 17×17×17 k-mesh for the density of states, spin-polarised): 87 s on 4 vCPUs (AMD EPYC)."]}}